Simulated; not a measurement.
{"formula": "MgAl6O10", "space_group": "Cm", "property": "orbital make-up of the electronic states", "method": {"name": "r²SCAN, with Löwdin's projections of the states", "program": "our DFT code", "known_error": "In our tests on 61 crystals, our DFT code and VASP agreed within 0.05 eV on a centre and 1 point on a share nine times in ten, but another choice of orbitals often changes a share by 10 to 60% of itself, and typically moves a centre by 0.1 eV, or by 0.3 for an early metal's d and 0.7 for a metal's p."}, "notes": ["Our DFT code projects the states on free atoms' orbitals, made orthogonal by Löwdin's method, and our own script averages over energy, so counts and shares are approximate.", "A shell's centre is the mean energy of the middle 80% of its filled states, over all its element's atoms, and its marks are the means around their 10% and 90% points. Its count includes its share of the bonds, so a formally empty shell has one too.", "What a shell has below the lowest energy that is counted, as in the 2s bands of N, O and F, is left out, so its count can be short.", "Energies are from the valence-band top, and states are counted down to −12 eV. A shell may have gaps between its marks, so its centre is a mean and needn't be a level. Weight in a distant band can pull a mark far out, and the centre too.", "The shares of the highest filled and the lowest empty state are means over any states that are degenerate with them. Those within 0.3 eV can differ, since a flatter band nearby can outweigh that state.", "The remaining notes are on the crystal's structure and ground state.", "The gap in r²SCAN is typically 20 to 30% too narrow, by our tests."], "caution": "Some of these results are doubtful; see the notes after them.", "values": {"filled_shells": {"Al 3p": {"electrons_per_atom": 0.7, "centre_eV": -4.52, "lower_mark_eV": -6.6, "upper_mark_eV": -2.3}, "O 2p": {"electrons_per_atom": 5.2, "centre_eV": -3.44, "lower_mark_eV": -6.3, "upper_mark_eV": -1.1}}, "shares_within_0.3_eV_of_the_valence_band_top_percent": {"O 2p": 97, "Al 3p": 1, "the rest": 2}, "shares_within_0.3_eV_of_the_conduction_band_bottom_percent": {"Al 3p": 10, "O 2p": 5, "the rest": 85}, "shares_of_the_highest_filled_state_percent": {"O 2p": 98, "the rest": 2}, "shares_of_the_lowest_empty_state_percent": {"Al 3p": 7, "O 2p": 3, "the rest": 90}}, "structure": {"cell": {"a": 9.772, "b": 5.668, "c": 23.122, "beta": 98.43}, "sites": [["Mg", "2a", 0.0014, 0, 0], ["Mg", "2a", 0.0565, 0, 0.1552], ["Mg", "2a", 0.4064, 0, 0.2056], ["Mg", "2a", 0.6505, 0, 0.9487], ["Al", "2a", 0.1205, 0, 0.8731], ["Al", "2a", 0.1471, 0, 0.3892], ["Al", "2a", 0.1929, 0, 0.6063], ["Al", "2a", 0.2476, 0, 0.7504], ["Al", "2a", 0.3262, 0, 0.9753], ["Al", "2a", 0.4649, 0, 0.3614], ["Al", "2a", 0.5103, 0, 0.578], ["Al", "2a", 0.5286, 0, 0.0781], ["Al", "2a", 0.6003, 0, 0.8072], ["Al", "2a", 0.7314, 0, 0.1799], ["Al", "2a", 0.7262, 0, 0.6832], ["Al", "2a", 0.8044, 0, 0.4115], ["Al", "2a", 0.8566, 0, 0.5557], ["Al", "2a", 0.9334, 0, 0.2834], ["Al", "4b", 0.0799, 0.2503, 0.484], ["Al", "4b", 0.1841, 0.2521, 0.283], ["Al", "4b", 0.2792, 0.2495, 0.0781], ["Al", "4b", 0.3751, 0.2547, 0.8732], ["Al", "4b", 0.4724, 0.2554, 0.6842], ["O", "2a", 0.0705, 0, 0.7211], ["O", "2a", 0.088, 0, 0.2428], ["O", "2a", 0.1643, 0, 0.5293], ["O", "2a", 0.196, 0, 0.0321], ["O", "2a", 0.2768, 0, 0.3326], ["O", "2a", 0.2748, 0, 0.8282], ["O", "2a", 0.3776, 0, 0.1225], ["O", "2a", 0.3814, 0, 0.6306], ["O", "2a", 0.4546, 0, 0.924], ["O", "2a", 0.494, 0, 0.4364], ["O", "2a", 0.5704, 0, 0.7256], ["O", "2a", 0.6024, 0, 0.2367], ["O", "2a", 0.6694, 0, 0.5311], ["O", "2a", 0.6815, 0, 0.0366], ["O", "2a", 0.7765, 0, 0.8329], ["O", "2a", 0.7836, 0, 0.3305], ["O", "2a", 0.8623, 0, 0.1289], ["O", "2a", 0.8739, 0, 0.6348], ["O", "2a", 0.972, 0, 0.9168], ["O", "2a", 0.9913, 0, 0.4322], ["O", "4b", 0.026, 0.2492, 0.8327], ["O", "4b", 0.0377, 0.2356, 0.3307], ["O", "4b", 0.1152, 0.2722, 0.6317], ["O", "4b", 0.1391, 0.2776, 0.1289], ["O", "4b", 0.2163, 0.2502, 0.4307], ["O", "4b", 0.2349, 0.219, 0.9241], ["O", "4b", 0.3254, 0.2776, 0.2368], ["O", "4b", 0.3197, 0.2502, 0.7209], ["O", "4b", 0.4214, 0.2247, 0.032], ["O", "4b", 0.4408, 0.2498, 0.5326]], "relaxed_in": "r²SCAN", "starting_structure": "a calculated one from the Materials Project"}, "ground_state": {"method": "r²SCAN", "program": "our DFT code", "energy_above_hull_meV_per_atom": 38, "magnetic_order": "none"}, "notes_on_the_results": {"notes": ["The rest of the states lies in shells that aren't named, such as most elements' outer s, or in no orbital, as between the atoms. At the conduction-band bottom it is so large that the named shells are a poor description. Most metals' empty p shells aren't projected on, so their neighbours' counts and shares take in part of that weight.", "The remaining notes are on the crystal's structure and ground state.", "Learned potentials relaxed some other structures of this formula and put them higher, and DFT didn't calculate them, so one may still be lower."]}, "run_times": {"this_property": ["Our DFT code, r²SCAN single point with density of states (68 atoms, 5×5×5 k-mesh, 12×12×12 k-mesh for the density of states): 22 min on 16 vCPUs (AMD EPYC)."]}}